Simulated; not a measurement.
{"formula": "LaY(AsO4)2", "space_group": "I-4", "property": "electric field gradients and quadrupole couplings", "method": {"name": "r²SCAN", "program": "dft", "known_error": "In our tests on 74 crystals, 83 quadrupole couplings of various elements lay typically 10% from the measured ones, and within 25% four times in five, though small ones can be far off."}, "notes": ["The gradients are for atoms at rest. Vzz is the tensor's principal value of largest size. A coupling is the size of eQVzz/h, for the isotope's tabulated quadrupole moment Q (Stone, IAEA, INDC(NDS)-0833, 2021). A site's number counts its element's sites in the structure's order.", "The remaining notes are on the crystal's structure and ground state.", "The gap in r²SCAN is typically 20 to 30% too narrow, by our tests."], "values": {"sites": {"La": {"Vzz_1e21_V_per_m2": -4.9, "asymmetry": 0.0, "isotope": "139La", "quadrupole_coupling_size_MHz": 24.4, "highest_NQR_line_MHz": 5.23}, "Y": {"Vzz_1e21_V_per_m2": -0.38, "asymmetry": 0.0}, "As1": {"Vzz_1e21_V_per_m2": 1.75, "asymmetry": 0.0, "Vzz_axis": "along c", "isotope": "75As", "quadrupole_coupling_size_MHz": 13.1, "highest_NQR_line_MHz": 6.57}, "As2": {"Vzz_1e21_V_per_m2": 6.15, "asymmetry": 0.0, "Vzz_axis": "along c", "isotope": "75As", "quadrupole_coupling_size_MHz": 46.2, "highest_NQR_line_MHz": 23.1}, "O1": {"Vzz_1e21_V_per_m2": 13.7, "asymmetry": 0.14, "isotope": "17O", "quadrupole_coupling_size_MHz": 8.47, "highest_NQR_line_MHz": 2.53}, "O2": {"Vzz_1e21_V_per_m2": 13.4, "asymmetry": 0.3, "isotope": "17O", "quadrupole_coupling_size_MHz": 8.32, "highest_NQR_line_MHz": 2.45}}}, "structure": {"cell": {"a": 5.094, "c": 11.561}, "sites": [["La", "2a", 0, 0, 0], ["Y", "2c", 0, 0.5, 0.25], ["As", "2b", 0, 0, 0.5], ["As", "2d", 0, 0.5, 0.75], ["O", "8g", 0.129, 0.2477, 0.4199], ["O", "8g", 0.147, 0.7465, 0.8245]], "relaxed_in": "r²SCAN", "starting_structure": "a calculated one from the Alexandria database"}, "ground_state": {"method": "r²SCAN", "program": "dft", "energy_above_hull_meV_per_atom": 24, "magnetic_order": "none"}, "notes_on_the_results": {"notes": ["By Löwdin's projections, As1's p orbital along the axis of Vzz holds 0.66 electrons, and the two across it 0.66 each on average; As2's p orbital along the axis of Vzz holds 0.65 electrons, and the two across it 0.66 each on average. These counts move charge from anions to cations, so they compare only between sites with like neighbours, and to about 0.03 electron. In our tests an imbalance of under 0.2 electron followed the gradient poorly."]}, "run_times": {"this_property": ["r²SCAN single point with electric field gradients (12 atoms, 256 k-points): 16 s on 4 vCPUs (AMD EPYC).", "r²SCAN single point (12 atoms, 256 k-points): 21 s on 4 vCPUs (AMD EPYC).", "Together these used 2.5 vCPU-minutes."]}}